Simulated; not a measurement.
{"material": "amorphous Zr₆₄Cu₃₆", "nominal_atomic_percent": {"Cu": 36.0, "Zr": 64.0}, "how_its_cells_were_made": "The learned potential PET-MAD-S 1.6 cooled 6 melts of about 100 atoms (starting temperature 1700 to 1900 K) at 14 to 15 K/ps, with its pressure corrected to DFT's, to 45% of their starting temperature, and then to 300 K in a few ps. VASP, in r²SCAN at one k-point, without spin, then relaxed each glass's atoms and volume at 0 K. So fast a quench leaves more disorder than a real glass has, and the composition may really crystallise or unmix.", "cell": "Number 1 of 6. One cell's values scatter about the glass's.", "atoms_in_the_cell": {"Cu": 36, "Zr": 64}, "structure": {"method": "A learned potential's quench, relaxed in r²SCAN by VASP.", "cubic_cell_side_angstrom": 12.384, "positions_angstrom": {"Cu": [[0.86, 1.82, 0.57], [0.94, 4.64, 6.09], [7.38, 10.48, 2.41], [6.28, 3.46, 4.1], [5.43, 6.15, 9.79], [2.87, 6.62, 5.08], [7.67, 1.44, 12.09], [4.37, 4.85, 11.93], [8.85, 12.33, 1.45], [6.47, 9.52, 10.18], [9.94, 1.26, 3.23], [4.28, 10.83, 5.54], [0.72, 5.09, 8.9], [0.11, 9.86, 2.11], [0.98, 7.89, 9.07], [3.54, 0.6, 9.1], [3.78, 8.77, 4.12], [4.4, 1.72, 7.23], [10.87, 8.35, 4.99], [4.92, 10.95, 3.04], [6.29, 12.24, 10.31], [5.66, 5.8, 7.35], [7.82, 5.31, 5.92], [2.02, 8.82, 11.31], [6.21, 3.42, 6.61], [9.2, 8.91, 9.92], [2.05, 3.53, 10.53], [4.67, 8.29, 6.37], [9.57, 1.85, 7.32], [10.9, 7.97, 2.48], [6.1, 9.8, 0.21], [10.7, 10.88, 0.63], [8.13, 5.07, 3.48], [3.97, 4.25, 3.36], [6.03, 1.9, 9.04], [9.16, 9.56, 6.01]], "Zr": [[6.79, 10.23, 5.17], [10.92, 6.42, 9.73], [9.85, 5.99, 1.1], [7.31, 0.66, 3.58], [10.62, 1.32, 12.27], [7.82, 6.83, 10.72], [2.27, 0.17, 6.51], [5.03, 10.96, 8.12], [11.55, 8.67, 11.71], [3.04, 9.45, 1.3], [8.81, 3.02, 5.05], [10.75, 4.32, 7.24], [1.0, 8.15, 3.9], [5.82, 8.37, 2.45], [3.87, 8.36, 9.2], [3.52, 6.57, 2.21], [9.41, 4.07, 11.16], [12.18, 4.57, 12.01], [8.4, 10.99, 11.48], [12.17, 10.85, 5.38], [8.53, 8.57, 0.81], [4.27, 1.72, 11.38], [2.45, 3.87, 0.92], [2.18, 9.32, 6.55], [2.94, 6.16, 7.64], [11.61, 3.25, 2.38], [4.82, 7.55, 11.98], [4.32, 3.9, 9.07], [11.04, 11.5, 10.29], [6.83, 0.77, 6.62], [11.76, 0.31, 7.85], [1.22, 0.96, 10.45], [7.85, 4.39, 8.54], [4.62, 1.01, 4.4], [12.0, 2.18, 5.35], [8.31, 10.99, 8.25], [1.43, 10.58, 9.21], [0.99, 11.23, 0.0], [3.97, 10.95, 11.15], [5.63, 6.21, 4.7], [6.82, 8.22, 7.86], [9.51, 12.25, 5.51], [5.29, 2.76, 1.71], [6.56, 5.68, 1.46], [10.73, 5.64, 4.33], [2.24, 11.09, 3.76], [1.18, 5.08, 3.52], [6.0, 12.31, 0.94], [12.2, 0.26, 2.56], [3.1, 0.51, 1.46], [8.39, 7.66, 3.85], [11.06, 9.39, 8.09], [9.91, 10.4, 3.14], [6.62, 3.77, 11.31], [11.44, 2.77, 9.63], [8.41, 3.0, 1.71], [3.61, 3.82, 5.86], [1.62, 2.75, 7.92], [8.63, 1.35, 9.64], [0.81, 6.95, 1.13], [12.37, 7.0, 6.76], [2.06, 2.07, 3.78], [2.17, 6.21, 10.85], [9.38, 6.99, 7.09]]}}, "density": {"method": "The volume that VASP's r²SCAN gave after the learned potential's quench.", "known_error": "Against 31 measured amorphous metals it was 3% high on average, and its root-mean-square error in a change was 9%.", "g_per_cm3": 7.1}, "resistivity": {"method": "Calculated by the Kubo–Greenwood formula, in r²SCAN without spin, by our plane-wave PAW DFT code, at 500 eV on a shifted 3×3×3 mesh. The formula's delta function is broadened to a half-width of 0.1 eV at 1/e of its height. The conductivity is averaged over the axes. The structure is VASP's relaxed one, with no thermal motion, so the temperature enters only by the Fermi function. Spin–orbit coupling, localisation beyond the cell, and a real sample's impurities, voids and surfaces are left out.", "known_error": "It narrowly missed our bar on 93 measured amorphous metals with under 40% of Mn, Fe and Co. It was about 10% low on average, and the root-mean-square error of the logarithm was 26% (32% among films), against 53% for one constant. By a split made afterwards, the 71 that are based on transition metals give 21% against 28%, with 83% of clearly different pairs in the right order, where our bar is 85%. All ten that measure over 300 µΩ cm came out at 0.4 to 0.7 of that. Only one of the 93 held nitrogen, and none was a boride or phosphide of an early transition metal.", "cautions": ["Some of these results are doubtful; see the notes after them."], "at_300_k_microohm_cm": 166.0, "at_other_broadenings_microohm_cm": {"0.05 eV": 172.0, "0.2 eV": 162.0, "0.4 eV": 157.0}, "notes_on_the_results": {"cautions": ["In this cell, the program found no broadening at which the conductivity is level at 300 K.", "Among the checked alloys that were calculated at 100 to 200 µΩ cm, one constant did as well as this method (22%), so a small difference from another such alloy may not be real."]}}, "density_of_states": {"method": "Our sums over the same levels, in r²SCAN without spin, by our plane-wave PAW DFT code, each broadened by exp(−x²/s²) with s = 0.15 eV, and counting both spins.", "known_error": "It wasn't checked against measurements. A measured Sommerfeld coefficient is larger than the bare one, by the electrons' coupling to vibrations and spins.", "at_the_fermi_level_per_ev_and_atom": 0.91}, "run_times": ["r²SCAN ground state and Kubo–Greenwood sums in our DFT code (100 atoms): 352 s on 16 vCPUs (AMD EPYC)."]}